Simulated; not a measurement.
{"formula": "Ti5CuSb2", "space_group": "I4/mcm", "property": "Raman spectrum", "method": {"name": "harmonic modes at Γ, from force constants by displacements in r²SCAN", "program": "The DFT code, with our own scripts for the modes and their symmetries", "known_error": "In our tests on 8 metals, half of 23 measured Raman lines were met within 2.1%, but three were 13 to 15% off."}, "notes": ["Only a few kinds of bond are examined in naming a mode's motion, so it may also stretch others.", "The lines' areas aren't calculated.", "Scattering by magnons is left out.", "The k-points can move a metal's low modes far: in our tests a denser mesh raised one by half in one metal, and made a large imaginary one real in another.", "The values leave out spin–orbit coupling."], "caution": "Some of these results are doubtful; see the notes after them.", "values": {"lines_allowed_by_symmetry": 15, "strongest_line_cm-1": null, "strongest_line_percent_of_area": null, "strongest_line_efficiency_1e-9_per_cm_per_sr": null, "total_efficiency_1e-9_per_cm_per_sr": null, "lines": [{"frequency_cm-1": 76, "symmetry": "B1g", "kinetic_energy_and_motion": "Sb 68%, Ti 32%"}, {"frequency_cm-1": 86, "symmetry": "Eg", "kinetic_energy_and_motion": "Sb 65%, Ti 30%"}, {"frequency_cm-1": 139, "symmetry": "Eg", "kinetic_energy_and_motion": "Cu 72%, Ti 16%"}, {"frequency_cm-1": 146, "symmetry": "B2g", "kinetic_energy_and_motion": "Ti 63%, Sb 37%"}, {"frequency_cm-1": 148, "symmetry": "Eg", "kinetic_energy_and_motion": "Ti 91%; stretches Ti–Sb"}, {"frequency_cm-1": 152, "symmetry": "A1g", "kinetic_energy_and_motion": "Sb 79%, Ti 21%"}, {"frequency_cm-1": 161, "symmetry": "B1g", "kinetic_energy_and_motion": "Ti 89%"}, {"frequency_cm-1": 179, "symmetry": "B2g", "kinetic_energy_and_motion": "Ti 53%, Sb 47%"}, {"frequency_cm-1": 196, "symmetry": "A1g", "kinetic_energy_and_motion": "Ti 100%"}, {"frequency_cm-1": 207, "symmetry": "Eg", "kinetic_energy_and_motion": "Ti 70%, Cu 23%; stretches Ti–Sb"}, {"frequency_cm-1": 245, "symmetry": "B2g", "kinetic_energy_and_motion": "Ti 90%; stretches Ti–Sb"}, {"frequency_cm-1": 259, "symmetry": "Eg", "kinetic_energy_and_motion": "Ti 94%; stretches Ti–Sb"}, {"frequency_cm-1": 283, "symmetry": "B1g", "kinetic_energy_and_motion": "Ti 79%, Sb 21%; stretches Ti–Sb"}, {"frequency_cm-1": 285, "symmetry": "A1g", "kinetic_energy_and_motion": "Ti 79%, Sb 21%; stretches Ti–Sb"}, {"frequency_cm-1": 346, "symmetry": "B2g", "kinetic_energy_and_motion": "Ti 95%"}], "optical_modes_by_where_symmetry_allows_them": {"Raman": "3A1g + 3B1g + 4B2g + 5Eg", "infrared": "3A2u + 7Eu", "neither Raman nor infrared": "A1u + 4A2g + 2B1u + B2u"}}, "structure": {"cell": {"a": 10.418, "c": 5.123}, "sites": [["Ti", "4b", 0, 0.5, 0.25], ["Ti", "16k", 0.0735, 0.2135, 0], ["Cu", "4a", 0, 0, 0.25], ["Sb", "8h", 0.1641, 0.6641, 0]], "relaxed_in": "r²SCAN", "starting_structure": "a calculated one from the Materials Project"}, "ground_state": {"method": "r²SCAN", "program": "dft", "energy_above_hull_meV_per_atom": 17, "magnetic_order": "antiferromagnetic"}, "notes_on_the_results": {"notes": ["In r²SCAN the crystal has no gap, so any laser would be in resonance.", "A separate calculation of its harmonic spectrum, by frozen waves, found no imaginary mode at its own wavevectors.", "The remaining notes are on the crystal's structure and ground state.", "DFT often gives a metal weak moments that the real one lacks, so this one's may not be real."]}, "run_times": {"this_property": ["r²SCAN finite-difference Γ-point phonons with their ground state (32 atoms, 160 k-points, spin-polarised): 2.6 h on 16 vCPUs (AMD EPYC)."]}}